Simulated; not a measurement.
{"formula": "Ba8RhPt2Zn", "space_group": "P2/m", "property": "relaxed structure and formation energy", "method": {"name": "r²SCAN", "program": "our DFT code", "known_error": "On alloys and other crystals with few anions or none in our tests, it missed measured formation enthalpies by 0.05 eV per atom and volumes by 1.5% on average. Its competing phases and elements may have used any of our builds. Put on one zero, their energies agreed within 0.13 meV per atom in nine of ten, but about one magnetic run in fifty ended in another state."}, "notes": ["A learned potential took the relaxation's first steps, and DFT finished it. No distortion of lower symmetry was looked for, except any that an order of spins or orbitals brings, so the crystal may be unstable against one.", "The values with spin–orbit coupling rest on a further run, with no atom moved and the spins started along c. All the others leave it out. In our tests on six compounds, our DFT code and VASP differed by 0.01 eV per atom on average in the coupling's effect on the formation energy.", "The hull is built from a list of measured and predicted phases of these elements, in the same method. Most of those were relaxed by a learned potential and then loosely by DFT, which in a few left the potential's cell as it was.", "In our tests the cohesive energies of 22 transition metals missed by 0.4 eV per atom on average, and a compound carries its elements' errors in proportion.", "The states at the Fermi level are averaged over about 0.1 eV.", "A label such as Ba1 counts that element's sites, in the structure's order.", "The formation energy is relative to bcc Ba, fcc Rh, fcc Pt and hcp Zn.", "Our list of phases has no other structure of this formula, so none was compared."], "caution": "Some of these results are doubtful; see the notes after them.", "values": {"formation_energy_eV_per_atom": -0.432, "energy_above_hull_meV_per_atom": 71, "cohesive_energy_eV_per_atom": 3.31, "band_gap_eV": 0.0, "states_at_fermi_level_per_eV_per_atom": 0.53, "unenhanced_sommerfeld_coefficient_mJ_per_K2_per_mol_of_atoms": 1.24, "density_g_per_cm3": 5.09, "volume_Å3_per_atom": 45.07, "magnetic_order": "ferromagnetic", "kind_of_order_is_decided_in_this_method": false, "net_moment_μB_per_formula_unit": 0.26, "formation_energy_with_spin_orbit_eV_per_atom": -0.407, "band_gap_with_spin_orbit_eV": 0.0, "states_at_fermi_level_with_spin_orbit_per_eV_per_atom": 0.53, "dimensions_of_bonding": 3, "is_polar": false, "nearest_neighbours_Å": {"Ba–Rh": 3.06, "Ba–Pt": 3.14, "Ba–Zn": 3.34}, "neighbours": {"Ba1": "1 Rh at 3.17 Å and 2 Pt at 3.21 Å", "Ba2": "2 Pt at 3.14 Å and 1 Zn at 3.39 Å", "Ba3": "1 Rh at 3.06 Å, 1 Pt at 3.16 Å and 1 Zn at 3.34 Å", "Rh": "6 Ba (4 at 3.06 and 2 at 3.17 Å) [octahedron]", "Pt": "6 Ba (2 at 3.14, 2 at 3.16 and 2 at 3.21 Å) [octahedron, angles 79 to 97°]", "Zn": "6 Ba (4 at 3.34 and 2 at 3.39 Å) [octahedron, angles 80 to 100°]"}, "lowest_mixture_of_other_formulas": [{"formula": "Ba3Pt", "space_group": "R-3", "share_of_atoms": 0.667, "formation_energy_eV_per_atom": -0.579, "structure_is_from": "our own calculations"}, {"formula": "Ba2RhZn", "space_group": "P6_3/mmc", "share_of_atoms": 0.333, "formation_energy_eV_per_atom": -0.351, "structure_is_from": "OQMD"}], "energy_above_that_mixture_meV_per_atom": 71}, "structure": {"cell": {"a": 7.532, "b": 9.474, "c": 7.581, "beta": 90.95}, "sites": [["Ba", "2m", 0.286, 0, 0.6975], ["Ba", "2n", 0.3067, 0.5, 0.6781], ["Ba", "4o", 0.21, 0.2302, 0.1943], ["Rh", "1a", 0, 0, 0], ["Pt", "2l", 0.5, 0.2451, 0.5], ["Zn", "1b", 0, 0.5, 0]], "relaxed_in": "r²SCAN", "before_relaxation": {"source": "a calculated one from the Alexandria database", "space_group": "P2/m", "cell": {"a": 7.51, "b": 9.491, "c": 7.698, "beta": 90.84}, "sites": [["Ba", "2m", 0.2688, 0, 0.6807], ["Ba", "2n", 0.2882, 0.5, 0.6615], ["Ba", "4o", 0.2288, 0.2324, 0.1783], ["Rh", "1a", 0, 0, 0], ["Pt", "2l", 0.5, 0.245, 0.5], ["Zn", "1b", 0, 0.5, 0]]}}, "notes_on_the_results": {"notes": ["The magnetic order is undecided, since no order with opposed spins was tried. DFT often gives a metal weak moments that the real one lacks, so this one's may not be real."]}, "run_times": {"relaxation_and_ground_state": ["The learned potential PET-MAD, first guess at the structure, which DFT may not use (12 atoms): 13 s on 4 vCPUs (AMD EPYC).", "Our DFT code, r²SCAN single point, 2 runs (12 atoms): 19 s (72 k-points, light settings) and 63 s (3×3×3 k-mesh, spin-polarised) on 4 vCPUs (AMD EPYC).", "Our DFT code, r²SCAN single point, 2 runs (12 atoms, 72 k-points, spin-polarised, light settings): 20 to 47 s each on 16 vCPUs.", "Our DFT code, r²SCAN relaxation, 5 runs (12 atoms): from 19 s (160 k-points, 2 steps) to 1.9 min (72 k-points, spin-polarised, 6 steps) on 16 vCPUs, summing to 6.3 min.", "Our DFT code, r²SCAN single point with band energies (12 atoms, 160 k-points, bands at 158 k-points, spin-polarised): 2.1 min on 16 vCPUs (AMD EPYC).", "Our DFT code, r²SCAN single point with density of states (12 atoms, 32 k-points, 256-point k-mesh for the density of states, spin-polarised): 71 s on 16 vCPUs (AMD EPYC).", "Our DFT code, r²SCAN+SOC single point with density of states (12 atoms, 32 k-points, 256-point k-mesh for the density of states): 3.7 min on 16 vCPUs (AMD EPYC).", "Together these used 4.0 vCPU-hours."]}}